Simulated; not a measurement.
{"film": "amorphous In–Ga oxide (In:Ga = 2:1)", "defect": "an oxygen vacancy", "method": "Plane-wave PAW DFT in VASP 6.6.1, with the potentials In_d, Ga_d_GW, Zn, O and H, at 450 eV, in a periodic amorphous cell of about 72 metal atoms, made self-consistent at the one k-point (¼, ¼, ¼). Each run begins with a rough one in PBEsol, which in a charged cell gives a BRMIX warning, as it starts from neutral atoms. Every run is a single point at a structure that r²SCAN relaxed in our DFT code, in a cell that a learned potential had quenched. A defect's structure is a minimum from a search about one site. It needn't be the lowest there, nor its charge the stable one. The cell has one defect for about 100 O, and a uniform background cancels any charge. Its O are matched to the perfect film's by the least movement, which also names any vacant site, and a distance from the defect is from the nearest of that site and its H. The O K edge is the absorption of X-rays by one O's 1s electron, in the dipole approximation, as the mean of three polarisations. The cell is made self-consistent, without spin, with a whole 1s electron or half of one taken from that O and from the cell, in the meta-GGA r²SCAN or LAK. With that density held, the empty levels are found at four special k-points. A line's energy is its level, plus the cost in total energy of the whole hole in the same functional, plus one constant for each method, which puts crystalline ZnO's highest peak at 537.6 eV, the median of seven published spectra, which span 1.1 eV. Lines are Gaussians, 1 eV wide at half height, and there are no vibrations or excitations of a second electron. Everything is for 528 to 548 eV. The edge is where the cross-section first reaches 0.25 Mb, the mean energy is weighted by it, and a peak is a maximum that stands out by 3% of the highest. An initial-state shift is the depth of r²SCAN's 1s level with no hole, less the mean in the perfect cell. For that, the levels of the half of the atoms that lie furthest from the defect are aligned with the perfect cell's. The O is the hydroxyl's, or at a vacancy the one within 4 Å whose level the vacancy changes most, up or down. It's compared with the O at the same site of the perfect film. A film's spectrum would be the mean over all its O. In, Ga and Zn count as bonded to O within 2.65, 2.35 and 2.5 Å, and to H within 2.45, 2.2 and 2.25, and H to O within 1.3.", "film's_making": "The film is modelled by 8 cubic, periodic and stoichiometric cells of 180 atoms, with no surface and no hydrogen of their own. A learned potential cooled each from a melt, at 10 K/ps from 1,900 to 700 K, at no pressure. r²SCAN relaxed the cells to zero pressure, though a cube keeps a shear stress of about 1 GPa, and aged them: it put a vacancy (neutral, and +2) or a proton at each O, or a hydride beside each metal atom, relaxed, undid that and relaxed again, and kept any form that was over 0.04 eV lower with no O–O or metal–metal bond. A wider search can still find lower ones. A sputtered or ALD film isn't made so, and its structure may differ.", "known_errors": "At three sites in r²SCAN with a whole hole, a 3×3×3 mesh in place of the four k-points changed the cross-section by 1% on average, and moved the edge and peaks by at most 0.1 eV, though a faint peak can come or go. No larger cell was tried, and no second code has repeated a spectrum.", "lab_check": "Six measured peaks of crystalline β-Ga₂O₃, In₂O₃ and Mg(OH)₂ were compared with our nearest ones. On the scale that we had fixed beforehand, from the highest peaks of ZnO and MgO, r²SCAN's with a whole hole were 1.0 eV off on average, or 30% of the peaks' spacing, which misses our bar of 15%. That matched different peaks of MgO, so after seeing the spectra we set the scale here on ZnO alone. On it the miss is 0.5 eV (15%) with a whole hole in either functional, which is no fresh test. Half a hole does as well on the oxides, but gives no separate first peak in the hydroxide. The heights weren't checked, and we found no measured spectrum of a film like these or of a defect.", "series": "O K edges: oxygen vacancies in amorphous In–Ga oxide (In:Ga = 2:1)", "cell": {"name": "cell 5, site 131", "atoms_with_no_defect": "In48 Ga24 O108", "side_Å": 13.2, "film's_density_g/cm³": 6.44}, "charge": "0", "metals_about_the_vacant_site_in_the_perfect_film": "In3Ga", "atoms_within_4_Å_of_the_defect_or_described_below,_by_their_numbers_in_this_cell,_xyz_in_Å": "the vacant site: 0.00 0.00 0.00; In 29: -1.12 -1.05 1.29; O 88: -0.06 0.26 -2.02; In 19: 1.38 0.64 1.43; In 43: 1.14 -1.21 -1.32; Ga 59: -0.25 1.88 -1.28; O 125: 0.71 2.44 0.20; O 161: 2.72 -0.07 -0.28; O 164: -2.71 0.32 0.83; O 139: 0.06 -0.29 3.00; O 89: 1.38 -2.79 -0.11; O 149: -1.50 -2.84 -0.08; O 144: -1.08 2.20 2.55; O 104: -1.93 2.56 -1.60; O 75: -0.24 -2.36 -2.77; O 87: 2.71 -0.91 2.45; O 160: -2.66 -0.93 -2.50; O 72: 0.04 -3.06 2.21; O 129: 0.66 2.91 -2.61; Ga 48: 0.00 -3.94 0.56; Ga 63: -2.85 1.81 2.12; In 42: -0.88 -0.60 -3.84", "about_this_form": ["In r²SCAN this form's highest filled level lies over the conduction edge or within 0.3 eV of it, so in a larger cell the band may take its electrons."], "O": "atom 129", "is": "the most changed O within 4 Å", "neighbours_(and_how_many_O_each_metal_has)": "Ga at 1.87 Å (4 O), Ga at 1.91 Å (4 O), In at 2.33 Å (6 O), In at 2.37 Å (7 O)", "from_the_defect_Å": 3.96, "in_the_perfect_film": "Ga at 1.97 Å (5 O), In at 2.17 Å (6 O), Ga at 2.18 Å (5 O), In at 2.19 Å (7 O)", "moved_from_there_Å": 0.29, "initial-state_shift_in_r²SCAN_eV": 0.3, "of_which_the_change_from_the_perfect_film_eV": 0.42, "absorption_in_the_perfect_film": {"cross-section_in_Mb_at_every_0.5_eV_from_528_eV": {"r²SCAN, whole hole": "0.00 0.00 0.00 0.00 0.00 0.01 0.05 0.13 0.33 0.64 0.95 1.11 0.99 0.77 0.60 0.52 0.58 0.69 0.69 0.69 0.68 0.67 0.65 0.63 0.60 0.60 0.61 0.60 0.58 0.52 0.44 0.39 0.40 0.40 0.38 0.37 0.36 0.34 0.32 0.30 0.28", "r²SCAN, half a hole": "0.00 0.00 0.00 0.00 0.02 0.04 0.09 0.19 0.34 0.56 0.89 1.14 1.09 0.87 0.67 0.61 0.73 0.79 0.77 0.75 0.78 0.82 0.82 0.77 0.74 0.77 0.78 0.78 0.71 0.61 0.52 0.51 0.52 0.49 0.46 0.45 0.42 0.39 0.36 0.33 0.33", "LAK, whole hole": "0.00 0.00 0.00 0.00 0.00 0.02 0.05 0.15 0.36 0.66 0.92 1.06 0.95 0.75 0.58 0.52 0.60 0.69 0.66 0.65 0.64 0.63 0.61 0.59 0.56 0.56 0.59 0.58 0.57 0.53 0.46 0.40 0.40 0.40 0.37 0.35 0.35 0.34 0.32 0.30 0.28"}, "peaks_in_eV_(and_Mb)": {"r²SCAN, whole hole": "533.5 (1.11), 536.7 (0.70)", "r²SCAN, half a hole": "533.6 (1.15), 536.5 (0.79), 538.7 (0.83), 541.2 (0.79)", "LAK, whole hole": "533.5 (1.06), 536.5 (0.69), 541.2 (0.59)"}, "edge_eV": {"r²SCAN, whole hole": 531.84, "r²SCAN, half a hole": 531.73, "LAK, whole hole": 531.78}, "mean_energy_eV": {"r²SCAN, whole hole": 538.61, "r²SCAN, half a hole": 538.82, "LAK, whole hole": 538.61}}, "absorption_with_the_defect": {"cross-section_in_Mb_at_every_0.5_eV_from_528_eV": {"r²SCAN, whole hole": "0.00 0.00 0.00 0.00 0.00 0.00 0.02 0.05 0.13 0.35 0.72 1.02 1.07 0.89 0.63 0.58 0.83 1.07 1.04 0.84 0.69 0.68 0.66 0.60 0.55 0.46 0.44 0.51 0.49 0.41 0.35 0.34 0.35 0.36 0.36 0.38 0.44 0.47 0.43 0.40 0.39", "r²SCAN, half a hole": "0.00 0.00 0.00 0.00 0.00 0.02 0.04 0.08 0.18 0.34 0.59 0.89 1.08 0.97 0.71 0.61 0.81 1.09 1.16 1.00 0.92 0.92 0.89 0.83 0.69 0.60 0.64 0.67 0.58 0.49 0.44 0.42 0.42 0.41 0.42 0.47 0.53 0.51 0.47 0.45 0.44", "LAK, whole hole": "0.00 0.00 0.00 0.00 0.00 0.00 0.02 0.06 0.15 0.39 0.75 0.98 1.02 0.84 0.61 0.57 0.80 1.06 1.04 0.80 0.64 0.63 0.61 0.57 0.53 0.44 0.42 0.48 0.48 0.41 0.36 0.35 0.35 0.36 0.37 0.39 0.43 0.44 0.41 0.39 0.38"}, "peaks_in_eV_(and_Mb)": {"r²SCAN, whole hole": "533.8 (1.08), 536.7 (1.09), 541.7 (0.52), 546.4 (0.47)", "r²SCAN, half a hole": "534.0 (1.08), 536.8 (1.17), 541.3 (0.67), 546.0 (0.53)", "LAK, whole hole": "533.8 (1.03), 536.7 (1.09), 541.7 (0.50), 546.3 (0.45)"}, "edge_eV": {"r²SCAN, whole hole": 532.32, "r²SCAN, half a hole": 532.26, "LAK, whole hole": 532.24}, "mean_energy_eV": {"r²SCAN, whole hole": 538.8, "r²SCAN, half a hole": 539.05, "LAK, whole hole": 538.78}}, "change_from_the_perfect_film_eV": {"edge": {"r²SCAN, whole hole": 0.48, "r²SCAN, half a hole": 0.53, "LAK, whole hole": 0.46}, "mean energy": {"r²SCAN, whole hole": 0.19, "r²SCAN, half a hole": 0.24, "LAK, whole hole": 0.17}}, "run_times": ["r²SCAN ground state, with core levels and field gradients, in VASP, 2 runs (179 to 180 atoms): 672 to 866 s each on 16 vCPUs (AMD EPYC).", "r²SCAN single point with a core hole, and its absorption at that density, in VASP, 2 runs (179 to 180 atoms): 1,850 to 1,896 s each on 16 vCPUs (AMD EPYC).", "r²SCAN single point with half a core hole, and its absorption at that density, in VASP, 2 runs (179 to 180 atoms): 1,556 to 3,506 s each on 16 vCPUs (AMD EPYC).", "LAK single point with a core hole, and its absorption at that density, in VASP, 2 runs (179 to 180 atoms): 1,694 to 3,525 s each on 16 vCPUs (AMD EPYC).", "LAK ground state, with core levels and field gradients, in VASP, 2 runs (179 to 180 atoms): 691 to 1,125 s each on 16 vCPUs (AMD EPYC)."]}